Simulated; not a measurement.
{"formula": "Y4SiSe3", "space_group": "Cmmm", "property": "electric field gradients and quadrupole couplings", "method": {"name": "r²SCAN", "program": "dft", "known_error": "In our tests on 74 crystals, 83 quadrupole couplings of various elements lay typically 10% from the measured ones, and within 25% four times in five, though small ones can be far off."}, "notes": ["The gradients are for atoms at rest. Vzz is the tensor's principal value of largest size. A site's number counts its element's sites in the structure's order."], "caution": "Some of these results are doubtful; see the notes after them.", "structure": {"cell": {"a": 8.235, "b": 11.598, "c": 4.088}, "sites": [["Y", "4g", 0.2636, 0, 0], ["Y", "4j", 0, 0.259, 0.5], ["Si", "2c", 0.5, 0, 0.5], ["Se", "2d", 0, 0, 0.5], ["Se", "4e", 0.25, 0.25, 0]], "relaxed_in": "r²SCAN", "starting_structure": "a calculated one from the Alexandria database"}, "values": {"sites": {"Y1": {"Vzz_1e21_V_per_m2": 4.02, "asymmetry": 0.25}, "Y2": {"Vzz_1e21_V_per_m2": -4.22, "asymmetry": 0.01}, "Si": {"Vzz_1e21_V_per_m2": 0.21, "asymmetry": 0.16}, "Se1": {"Vzz_1e21_V_per_m2": 1.78, "asymmetry": 0.96, "Vzz_axis": "along b (towards a neighbouring Y)"}, "Se2": {"Vzz_1e21_V_per_m2": -2.15, "asymmetry": 0.39, "Vzz_axis": "at 21° to its shortest bond (to Y)"}}}, "ground_state": {"method": "r²SCAN", "program": "dft", "energy_above_hull_meV_per_atom": 3, "magnetic_order": "none"}, "notes_on_the_results": {"notes": ["At Se1, a coarser mesh of k-points changes the gradient by 6%.", "By Löwdin's projections, Se1's p orbital along the axis of Vzz holds 1.59 electrons, and the two across it 1.59 each on average; Se2's p orbital along the axis of Vzz holds 1.57 electrons, and the two across it 1.57 each on average. These counts move charge from anions to cations, so they compare only between sites with like neighbours, and to about 0.03 electron. In our tests an imbalance of under 0.2 electron followed the gradient poorly.", "At Y1, Y2 and Si, a coarser mesh of k-points may change the gradient by up to a quarter, or by 0.04 × 10²¹ V/m² where it is small.", "Where the asymmetry is near 1, Vzz's sign and axis say little."]}, "run_times": {"this_property": ["r²SCAN single point with electric field gradients, 2 runs (8 atoms): 9 s (960 k-points) and 19 s (2,000 k-points) on 16 vCPUs (AMD EPYC).", "r²SCAN single point (8 atoms, 432 k-points): 26 s on 4 vCPUs (AMD EPYC).", "Together these used 9.2 vCPU-minutes."]}}